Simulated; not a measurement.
{"material": "MoSSe (Se–Mo–S from the bottom) on MoSe₂, parallel", "series": ["One layer on MoSe₂, parallel, on a common lattice: the upper layer changes", "MoSSe (Se–Mo–S from the bottom) on one layer, parallel, on a common lattice: the lower layer changes"], "method": "Plane-wave PAW DFT in VASP, with static nuclei and a dipole correction, for a free-standing stack. It's relaxed in r²SCAN+rVV10 at 380 eV and 12×12 k-points, and again in each of rev-vdW-DF2, optB86b-vdW and LDA, on that method's own lattice. The layers are strained to one lattice, at which their tensions cancel, so there is no moiré. HSE06-D3(BJ) gives single points on the r²SCAN+rVV10 structures, at 350 eV and 9×9 k-points. The RPA is a single point on PBEsol's orbitals at the r²SCAN+rVV10 structures, at 350 eV and 6×6 k-points in a cell 21 Å high, extrapolated from a response of up to 150 eV, without its long-wave term. Levels are generalised Kohn–Sham ones, on the mesh and the lines of symmetry, or for HSE06 on its mesh and at the main method's edges and valleys. Spin–orbit coupling is left out unless it's named, and starts with spin were tried in r²SCAN+rVV10. Each layer's type of structure is assumed, and it may never have been made in that form. The whole upper layer is shifted along the cell's long diagonal, and at each shift only its mean place in the plane is held. Each stacking keeps its symmetry, which in the hollows is threefold. Barriers and stresses are read from a Fourier series through those energies and slopes. Real bilayers switch by moving their walls, so the barrier gives no coercive field. The FFT grids are set by hand, so that compared runs share them, and VASP warns wherever one is under its accurate size.", "definitions": "In the eclipsed stacking the facing anions lie over each other, and the hollow ones are a third and two thirds of the cell's long diagonal from it. A stacking's letters are its planes' sites from the bottom, with capitals for the anions and a space between layers. Two layers are parallel if the sites run the same way from the first plane of each to its second. The binding energy is against the layers alone on the same lattice, per area of one interface, and a spacing is between the facing planes of atoms. The potential's step is the electrostatic potential in the vacuum above less that below, and so is positive where the dipole points up. An electron's vacuum level is that much higher below than above. The polarisation is the dipole per area, which is ε₀ times the step. The moved electrons are those that cross the middle of a gap as the layers are put together.", "known_errors": ["Against measurements, r²SCAN+rVV10's mean absolute error, as a share of their mean, is 16% for the steps of BN's and four dichalcogenides' parallel stacks of 2 to 6 layers (chiefly Wang et al., arXiv:2108.07659, and Cao et al., arXiv:2407.20303; 14 values, mostly too low; 18% in changes between like cases, with 13 of 16 the right way; mark met); 2.8% for a BN bilayer's steps up to 1.7 GPa (arXiv:2609.30491; 5 values, mostly too high; 13% in changes between like cases, with 10 of 10 the right way; mark met); 6% for the splittings at K between the layers of WSe₂ (2 values; 36% in changes between like cases, with 1 of 1 the right way; mark met); 7% for bilayers' shear modes (10 values, mostly too low; 29% in changes between like cases, with 4 of 4 the right way; mark met); 6% for their breathing modes (7 values, mostly too low; 48% in changes between like cases, with 5 of 5 the right way; mark met); 51% for a shear wall's width in WS₂ (Weston et al., arXiv:1911.12664, who don't define it; 1 value, too high; mark missed); 0.3% for hexagonal layers' lattice constants, against their bulk crystals' (11 values, mostly too high; 2.2% in changes between like cases, with 53 of 53 the right way; mark met); 1.6% for the distances between layers' middles, against their bulk crystals' (13 values, mostly too high; 3.4% in changes between like cases, with 67 of 67 the right way; mark met). The marks are our own, and were set beforehand.", "Barriers and binding energies weren't checked against measurements. In an early sample of these bilayers, the bridge's energy differs from the RPA's by 6% (40 cases, and 30% at worst) in r²SCAN+rVV10, and by 77% (40 cases, mostly above, and 124% at worst) in HSE06-D3(BJ). Neither the RPA nor HSE06-D3(BJ) has its own spacings, on which that energy depends steeply.", "The LDA has no long-range dispersion. Its binding energies in an early sample of bilayers differ from r²SCAN+rVV10's by 34% (144 cases, mostly below, and 50% at worst).", "In an early sample, Quantum ESPRESSO differs from VASP by 7% (47 cases, mostly below, and at worst −9.9 against +1.9 mV) in the step, and 11% (56 cases, mostly below, and 18% at worst) in the bridge's energy. Each such percentage is the sum of the differences' sizes over the sum of the values'. A later case can differ by more than the sample's worst.", "A Janus layer's own step differs between the codes through Quantum ESPRESSO's potentials, which were made for PBE. In one MoSSe layer its step is 11% under VASP's with PseudoDojo's and 5% over with SG15's, while harder potentials move VASP's by under 2%.", "Band edges and gaps weren't checked against measurements. These methods' gaps, HSE06's included, are usually under a free layer's quasiparticle gap."], "layers_from_the_bottom": [{"layer": "MoSe₂", "structure": "trigonal prismatic (H)", "r²SCAN+rVV10": {"own_lattice_constant_A": 3.302, "strain_percent": -1.06, "size_of_its_own_step_V": 0.0}}, {"layer": "MoSSe (Se–Mo–S from the bottom)", "structure": "trigonal prismatic (H)", "r²SCAN+rVV10": {"own_lattice_constant_A": 3.236, "strain_percent": 0.98, "size_of_its_own_step_V": 0.733}}], "symmetry": "The two hollow stackings aren't related by symmetry, so they can differ in energy, and their dipoles needn't be opposite.", "lattice_constant_A": {"r²SCAN+rVV10": 3.267, "rev-vdW-DF2": 3.259, "optB86b-vdW": 3.257, "LDA": 3.211}, "binding_energy_in_the_lower_hollow_meV_per_A2": {"r²SCAN+rVV10": 21.16, "LDA": 12.76}, "stackings": {"first hollow": {"sites": "AbA BcB", "spacing_A": {"r²SCAN+rVV10": 3.288, "rev-vdW-DF2": 3.187, "optB86b-vdW": 3.199, "LDA": 3.074}, "potential's_step_mV": {"r²SCAN+rVV10": -772.9, "rev-vdW-DF2": -786.9, "optB86b-vdW": -789.0, "LDA": -775.1, "HSE06-D3(BJ)": -812.0}, "upward_force_left_on_the_upper_layer_eV_per_A_per_cell": {"HSE06-D3(BJ)": -0.15}, "electrons_moved_up_1e12_per_cm2": {"r²SCAN+rVV10": [1.22]}, "shear_mode_of_rigid_layers_per_cm": {"r²SCAN+rVV10": 16.8, "optB86b-vdW": 17.9, "LDA": 20.4}, "breathing_mode_of_rigid_layers_per_cm": {"r²SCAN+rVV10": 29.7, "rev-vdW-DF2": 30.8, "optB86b-vdW": 30.3, "LDA": 31.1}, "gap_eV": {"r²SCAN+rVV10": 1.313, "rev-vdW-DF2": 1.164, "rev-vdW-DF2 with spin–orbit coupling": 1.147, "optB86b-vdW": 1.184, "LDA": 1.132, "HSE06": 1.704}, "valence_and_conduction_edges_against_the_vacuum_above_eV": {"r²SCAN+rVV10": [-6.04, -4.727], "rev-vdW-DF2": [-6.062, -4.898], "rev-vdW-DF2 with spin–orbit coupling": [-6.054, -4.906], "optB86b-vdW": [-6.027, -4.843], "LDA": [-6.037, -4.905], "HSE06": [-6.289, -4.585]}, "their_places": {"r²SCAN+rVV10": ["Γ, with 19% and 81% on the layers from the bottom", "K, with 0% and 100% on the layers from the bottom"], "rev-vdW-DF2 with spin–orbit coupling": ["Γ, with 23% and 77% on the layers from the bottom", "0.55 of the way from Γ to K, with 71% and 29% on the layers from the bottom"], "HSE06": ["Γ, with 20% and 80% on the layers from the bottom", "K, with 0% and 100% on the layers from the bottom"]}}, "second hollow": {"sites": "AbA CaC", "energy_over_the_first_hollow_meV_per_cell": {"r²SCAN+rVV10": -0.51, "rev-vdW-DF2": -0.94, "optB86b-vdW": -0.9, "LDA": -1.43, "HSE06-D3(BJ)": -1.11, "RPA@PBEsol": 0.14}, "spacing_A": {"r²SCAN+rVV10": 3.282, "rev-vdW-DF2": 3.182, "optB86b-vdW": 3.194, "LDA": 3.066}, "potential's_step_mV": {"r²SCAN+rVV10": -688.2, "rev-vdW-DF2": -692.2, "optB86b-vdW": -698.8, "LDA": -654.6, "HSE06-D3(BJ)": -731.1}, "upward_force_left_on_the_upper_layer_eV_per_A_per_cell": {"HSE06-D3(BJ)": -0.15}, "electrons_moved_up_1e12_per_cm2": {"r²SCAN+rVV10": [-1.28]}, "shear_mode_of_rigid_layers_per_cm": {"r²SCAN+rVV10": 17.0, "optB86b-vdW": 18.2, "LDA": 20.8}, "breathing_mode_of_rigid_layers_per_cm": {"r²SCAN+rVV10": 29.8, "rev-vdW-DF2": 30.8, "optB86b-vdW": 30.4, "LDA": 31.3}, "gap_eV": {"r²SCAN+rVV10": 1.301, "rev-vdW-DF2": 1.208, "rev-vdW-DF2 with spin–orbit coupling": 1.192, "optB86b-vdW": 1.227, "LDA": 1.179, "HSE06": 1.692}, "valence_and_conduction_edges_against_the_vacuum_above_eV": {"r²SCAN+rVV10": [-6.021, -4.72], "rev-vdW-DF2": [-6.038, -4.83], "rev-vdW-DF2 with spin–orbit coupling": [-6.029, -4.836], "optB86b-vdW": [-6.004, -4.777], "LDA": [-5.998, -4.819], "HSE06": [-6.27, -4.578]}, "their_places": {"r²SCAN+rVV10": ["Γ, with 23% and 77% on the layers from the bottom", "K, with 0% and 100% on the layers from the bottom"], "rev-vdW-DF2 with spin–orbit coupling": ["Γ, with 28% and 72% on the layers from the bottom", "0.55 of the way from Γ to K, with 57% and 42% on the layers from the bottom"], "HSE06": ["Γ, with 24% and 76% on the layers from the bottom", "K, with 0% and 100% on the layers from the bottom"]}}, "bridge": {"sites": "midway between the hollows", "energy_over_the_first_hollow_meV_per_cell": {"r²SCAN+rVV10": 13.82, "LDA": 18.19, "HSE06-D3(BJ)": 26.76, "RPA@PBEsol": 15.33}, "spacing_A": {"r²SCAN+rVV10": 3.389, "LDA": 3.218}, "potential's_step_mV": {"r²SCAN+rVV10": -728.8, "LDA": -712.5, "HSE06-D3(BJ)": -770.3}, "upward_force_left_on_the_upper_layer_eV_per_A_per_cell": {"HSE06-D3(BJ)": -0.138}}, "eclipsed": {"sites": "AbA AbA", "energy_over_the_first_hollow_meV_per_cell": {"r²SCAN+rVV10": 67.5, "LDA": 68.74, "HSE06-D3(BJ)": 128.35}, "spacing_A": {"r²SCAN+rVV10": 3.874, "rev-vdW-DF2": 3.794, "optB86b-vdW": 3.798, "LDA": 3.814}, "potential's_step_mV": {"r²SCAN+rVV10": -724.8, "rev-vdW-DF2": -731.6, "optB86b-vdW": -736.4, "LDA": -707.0, "HSE06-D3(BJ)": -767.4}, "upward_force_left_on_the_upper_layer_eV_per_A_per_cell": {"HSE06-D3(BJ)": -0.109}}}, "sliding_between_the_hollows": {"change_in_the_step_from_the_first_to_the_second_mV": {"r²SCAN+rVV10": 84.7, "rev-vdW-DF2": 94.7, "optB86b-vdW": 90.2, "LDA": 120.5, "HSE06-D3(BJ)": 80.9}, "half_the_change_in_polarisation_pC_per_m": {"r²SCAN+rVV10": 0.375, "rev-vdW-DF2": 0.419, "optB86b-vdW": 0.399, "LDA": 0.533, "HSE06-D3(BJ)": 0.358}, "methods_agree_on_that_change's_sign": "yes", "methods_agree_on_the_lower_hollow": "too small to tell in some", "barrier_from_the_lower_hollow_meV_per_cell": {"r²SCAN+rVV10": 14.33, "LDA": 19.63}, "barrier_from_the_lower_hollow_meV_per_A2": {"r²SCAN+rVV10": 1.55, "LDA": 2.197}, "barrier_from_the_higher_hollow_meV_per_cell": {"r²SCAN+rVV10": 13.82, "LDA": 18.2}, "largest_shear_stress_out_of_the_lower_hollow_MPa": {"r²SCAN+rVV10": 412.0, "LDA": 601.0}}, "r²SCAN+rVV10_along_the_long_diagonal": {"shift_from_the_eclipsed_stacking_A": [0.0, 0.943, 1.886, 2.358, 2.83, 3.301, 3.773, 4.716], "energy_meV_per_cell": [67.5, 42.11, 0.0, 7.87, 13.82, 7.55, -0.51, 42.03], "spacing_A": [3.874, 3.629, 3.288, 3.345, 3.389, 3.343, 3.282, 3.628], "potential's_step_mV": [-724.8, -733.1, -772.9, -756.6, -728.8, -702.7, -688.2, -719.4]}, "second_code": {"method": "rev-vdW-DF2 in Quantum ESPRESSO, with PseudoDojo's norm-conserving potentials at 90 Ry, on VASP's structures", "bridge's_energy_over_the_first_hollow_meV_per_cell": {"Quantum ESPRESSO": 13.17}, "first_hollow's_step_mV": {"VASP": -786.9, "Quantum ESPRESSO": -717.1}}, "r²SCAN+rVV10_structure_in_the_second_hollow": {"cell_A": [[2.8296, -1.6337, 0.0], [2.8296, 1.6337, 0.0], [0.0, 0.0, 24.0]], "fractional_positions": {"Se": "0.0000 0.0000 0.2952; 0.0000 0.0000 0.4347; 0.6667 0.6667 0.5714", "Mo": "0.3333 0.3333 0.3650; 0.0000 0.0000 0.6416", "S": "0.6667 0.6667 0.7047"}}, "run_times": ["rev-vdW-DF2 single point in Quantum ESPRESSO, 3 runs (6 atoms): 232 to 335 s each on 16 vCPUs (AMD EPYC, Intel Xeon)."]}